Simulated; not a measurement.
{"formula": "Tl3Sr2PaSe6", "space_group": "C2/m", "property": "orbital make-up of the electronic states", "method": {"name": "r²SCAN+rVV10, with Löwdin's projections of the states", "program": "our DFT code", "known_error": "In our tests on 61 crystals, our DFT code and VASP agreed within 0.05 eV on a centre and 1 point on a share nine times in ten, but another choice of orbitals often changes a share by 10 to 60% of itself, and typically moves a centre by 0.1 eV, or by 0.3 for an early metal's d and 0.7 for a metal's p."}, "notes": ["Our DFT code projects the states on free atoms' orbitals, made orthogonal by Löwdin's method, and our own script averages over energy, so counts and shares are approximate.", "A shell's centre is the mean energy of the middle 80% of its filled states, over all its element's atoms, and its marks are the means around their 10% and 90% points. Its count includes its share of the bonds, so a formally empty shell has one too.", "Energies are from the valence-band top, and states are counted down to −12 eV, or −17 for Tl 6s, Tl 6p, Pa 6d and Se 4p. A shell may have gaps between its marks, so its centre is a mean and needn't be a level. Weight in a distant band can pull a mark far out, and the centre too.", "In reality the 5f states of Pa are much changed by spin–orbit coupling and by correlation, which are left out, so their figures are only a rough guide.", "The shares of the highest filled and the lowest empty state are means over any states that are degenerate with them. Those within 0.3 eV can differ, since a flatter band nearby can outweigh that state.", "The rest of the states lies in shells that aren't named, such as most elements' outer s, or in no orbital, as between the atoms. Most metals' empty p shells aren't projected on, so their neighbours' counts and shares take in part of that weight.", "The empty d shell of Sr is projected on for the shares, and not for the counts.", "The d shells of Sr and Pa are wide enough to take in part of the neighbours' states, so their weight in the filled states can be too high.", "These states are calculated without spin–orbit coupling, which would split Se 4p and Tl 6p.", "The remaining notes are on the crystal's structure and ground state.", "Few compounds of Pa have been made, so a missing competing phase is likelier than usual.", "The gap in r²SCAN+rVV10 is typically 20 to 30% too narrow, by our tests.", "With spin–orbit coupling a gap in r²SCAN+rVV10 is usually too narrow, so it needn't be nearer the real one than the gap without."], "values": {"filled_shells": {"Tl 6s": {"electrons_per_atom": 1.9, "centre_eV": -4.23, "lower_mark_eV": -5.4, "upper_mark_eV": -0.7}, "Tl 6p": {"electrons_per_atom": 1.0, "centre_eV": null, "lower_mark_eV": null, "upper_mark_eV": -1.3}, "Pa 6d": {"electrons_per_atom": 2.8, "centre_eV": null, "lower_mark_eV": null, "upper_mark_eV": -1.2}, "Pa 5f": {"electrons_per_atom": 1.7, "centre_eV": -1.14, "lower_mark_eV": -2.8, "upper_mark_eV": -0.4}, "Se 4p": {"electrons_per_atom": 4.7, "centre_eV": -1.79, "lower_mark_eV": -3.4, "upper_mark_eV": -0.8}}, "shares_within_0.3_eV_of_the_valence_band_top_percent": {"Se 4p": 51, "Pa 5f": 25, "Tl 6s": 18, "Tl 6p": 1, "Pa 6d": 1, "Sr 4d": 1, "the rest": 3}, "shares_within_0.3_eV_of_the_conduction_band_bottom_percent": {"Pa 5f": 92, "Tl 6p": 3, "Se 4p": 2, "Sr 4d": 2, "the rest": 1}, "shares_of_the_highest_filled_state_percent": {"Se 4p": 46, "Pa 5f": 33, "Tl 6s": 17, "Tl 6p": 1, "the rest": 2}, "shares_of_the_lowest_empty_state_percent": {"Pa 5f": 94, "Sr 4d": 4, "Tl 6p": 2, "the rest": 1}}, "structure": {"cell": {"a": 7.555, "b": 13.004, "c": 7.952, "beta": 108.09}, "sites": [["Tl", "2a", 0, 0, 0], ["Tl", "4g", 0, 0.3299, 0], ["Sr", "4h", 0, 0.1657, 0.5], ["Pa", "2d", 0, 0.5, 0.5], ["Se", "4i", 0.2716, 0, 0.7206], ["Se", "8j", 0.2215, 0.3491, 0.7112]], "relaxed_in": "r²SCAN+rVV10", "starting_structure": "a calculated one from the Alexandria database"}, "ground_state": {"method": "r²SCAN+rVV10", "program": "our DFT code", "energy_above_hull_meV_per_atom": 0, "magnetic_order": "none"}, "notes_on_the_results": {"notes": ["Part of Tl 6p lies far down, among the s bands, which pull its lower mark down to −11.9 eV, and can pull its centre too, which comes out at −3.73 eV, so neither is given as a value.", "Part of Pa 6d lies far down, among the s bands, which pull its lower mark down to −12.1 eV, and can pull its centre too, which comes out at −3.77 eV, so neither is given as a value."]}, "run_times": {"this_property": ["Our DFT code, r²SCAN+rVV10 single point with density of states, 2 runs (12 atoms, 4×4×4 k-mesh, 648-point k-mesh for the density of states): 31 to 78 s each on 16 vCPUs.", "Of these, the runs added for the analysis of the shells (methods run: r²SCAN+rVV10) used 21 vCPU-minutes.", "Of these, the runs added for the analysis of the band edges (methods run: r²SCAN+rVV10) used 8.3 vCPU-minutes.", "A calculation may also rest on runs that weren't added for it."]}}